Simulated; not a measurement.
{"formula": "Al7BN8", "space_group": "Cm", "property": "point defect", "of": {"defect": "Mg on Al's site", "site": ["Al", "4b", 0.3422, 0.2446, 0.1726]}, "method": {"name": "HSE06 supercell at one k-point, with the atoms relaxed from where r²SCAN left them after a search in PBEsol, and corrected for its size, with r²SCAN's changes of energy in a larger supercell of 240 atoms", "program": "VASP 6.6.1, with our DFT code for the band gap and the permittivities, and pydefect 0.10.1 for the correction", "known_error": "Only two deep acceptors' levels were checked, which were 0.06 and 0.13 eV deeper than measured; those tests had no larger supercell and no relaxation in the hybrid."}, "notes": ["This Mg has no valence electron left to give once the defect's charge is −1, so at +1 the further holes are on the host's atoms, some of which may have formed a new bond. Only the nearest neighbours are listed, so longer bonds may be left out. An element's sites are numbered in the order in which the structure lists them.", "The remaining notes are on the crystal's structure and ground state.", "The gap in r²SCAN is typically 20 to 30% too narrow, by our tests."], "caution": "Some of these results are doubtful; see the notes after them.", "values": {"host_band_gap_eV": 5.06, "stable_charges": [2, 1, -1], "transition_levels": [{"charges": "+2/+1", "above_valence_band_eV": 1.06, "below_conduction_band_eV": 3.99}, {"charges": "+1/-1", "above_valence_band_eV": 1.11, "below_conduction_band_eV": 3.95}]}, "structure": {"cell": {"a": 9.765, "b": 6.091, "c": 7.182, "beta": 132.7}, "sites": [["Al", "2a", 0, 0, 0], ["Al", "2a", 0.0951, 0, 0.6771], ["Al", "2a", 0.5158, 0, 0.004], ["Al", "4b", 0.2637, 0.2519, 0.5113], ["Al", "4b", 0.3422, 0.2446, 0.1726], ["B", "2a", 0.5887, 0, 0.6741], ["N", "2a", 0.3235, 0, 0.0039], ["N", "2a", 0.4203, 0, 0.6709], ["N", "2a", 0.7938, 0, 0.9766], ["N", "2a", 0.9055, 0, 0.6749], ["N", "4b", 0.0727, 0.2707, 0.5221], ["N", "4b", 0.1504, 0.2458, 0.1743]], "relaxed_in": "r²SCAN", "starting_structure": "an ordered model of a disordered alloy, made by putting other elements into a structure from the Materials Project or the Crystallography Open Database and relaxing it with the learned potential PET-OMat"}, "ground_state": {"method": "r²SCAN", "program": "our DFT code", "energy_above_hull_meV_per_atom": 136, "magnetic_order": "none"}, "notes_on_the_results": {"notes": ["Charges from +3 to −1 were calculated, in a supercell of 96 atoms whose images lie 9.8 Å apart. There, at one mean-value k-point, away from Γ, VASP relaxed 99 defect structures with PBEsol, and then, with r²SCAN, the best at each charge that the defect held. A relaxation stops, often at its first step in the second functional, once it is predicted to gain under 4 meV more in the first or 8 meV in the second, and that gain is counted. One that runs out of steps may have up to 50 meV left. The size correction (after Kumagai and Oba) uses a static permittivity of 8.9 to 9.6 by axis. Each of three sites of Al had its own search through the charges. The numbers here are for the site Al5, on which the defect costs least in r²SCAN, to within 0.05 eV, at a charge of +1. Of the five sites that Al has, only three were calculated.", "VASP then relaxed the perfect cell and six of the defect's structures in HSE06, on the same lattice. The perfect cell's atoms moved by up to 0.01 Å, which gained 0.01 eV, and the defect's structures were given the same moves beforehand. The valence-band top is the perfect cell's highest level, moved by r²SCAN's step from its k-point to the true top. The gap of 5.06 eV is HSE06's by our DFT code on r²SCAN's structure, less the 0.03 eV by which relaxing narrowed it at the cell's k-point.", "With r²SCAN, VASP also relaxed the states that are stable or nearly so in a larger supercell, of 240 atoms whose images lie 14.4 Å apart, and corrected them likewise. That changed their energies by −0.02 eV at +3, +0.05 eV at +2, +0.08 eV at +1, 0.00 eV at 0 and −0.02 eV at −1. HSE06 wasn't run in that cell, and its energies at those charges are given the same changes.", "As the Fermi level rises through the gap, the defect's charge goes from +2 to +1, then −1. (+2/+1) lies 1.06 eV above the valence-band top and 3.99 eV below the conduction-band bottom. (+1/−1) lies 1.11 eV above the valence-band top and 3.95 eV below the conduction-band bottom. It takes more than one electron at once (negative U), and there the charge 0 lies 0.33 eV higher.", "Counting from the valence-band top, the study from r²SCAN's energies, in HSE06's gap of 5.09 eV on r²SCAN's structure, has (+2/−1) at 1.13 eV.", "At a charge of −1, it has 4 N at 1.98 to 2.07 Å, where Al had 4 N at 1.85 to 1.93 Å. At a charge of +1, it has 4 N at 1.93 to 1.97 Å, where Al had 4 N at 1.85 to 1.93 Å, and 2 N atoms have moved 1.0 to 1.1 Å off their sites. At a charge of +2, with one unpaired electron and 84% of the atoms' spin on two N, it has 4 N at 1.91 to 2.05 Å, where Al had 4 N at 1.85 to 1.93 Å, and lies 0.3 Å off the site, and 2 N atoms have moved 1.2 Å off their sites.", "The defect's own relaxation in HSE06 gained 0.07 eV at +3, 0.02 eV at +2, 0.01 eV at +1, 0.02 eV at 0 and 0.00 eV at −1.", "The following capture's numbers are only for information, and aren't settled, since one of its two states isn't counted as stable. At a charge of 0 the defect can capture an electron from the conduction-band bottom, which frees 4.27 eV. The atoms then move, by 3.5 amu^½ Å in mass-weighted distance, and give 1.73 eV to phonons, so the emission peaks at 2.54 eV. Of that relaxation, 0.27 eV is the correction for the cell's size, mostly for the ions' polarisation beyond it. The motion and its forces are only those within the cell. By the forces that set off that motion, the phonons' mean energy is 54 meV, and so the Huang–Rhys factor is 32. That makes the band 0.72 eV wide at half its height in the cold, and 0.82 eV at 300 K. The two states' parabolas cross 0.93 eV up, which is the classical barrier to capture without light. Any error in HSE06's gap passes into these energies. This capture is at the level (0/−1), 0.78 eV above the valence-band top and 4.27 eV below the conduction-band bottom. That isn't among the levels above, since the state at a charge of 0 misses being stable by 0.33 eV where it comes nearest. In that state, with one unpaired electron and 76% of the atoms' spin on one N, it has 4 N at 1.96 to 2.04 Å, where Al had 4 N at 1.85 to 1.93 Å.", "The levels on the other sites are only for information, and are from r²SCAN's energies in the first supercell, counted from HSE06's valence-band top. On Al4 it costs 0.28 eV more in mid-gap, and has (+2/0) unsettled at 0.37 eV; (0/−1) at 1.21 eV. On Al3 it costs 0.39 eV more in mid-gap, and has (0/−1) at 1.11 eV.", "HSE06 often makes so wide a gap too narrow, by a few tenths of an eV or, in the widest, by over 2 eV, so levels may lie further from one edge or both than is given, and one just inside the true gap may be missed."]}, "run_times": {"this_property": ["Our DFT code, r²SCAN single point (16 atoms, 4×4×4 k-mesh): 10 s on 4 vCPUs (AMD EPYC).", "Our DFT code, HSE06 single point (16 atoms, 32 k-points): 18 s on 16 vCPUs (AMD EPYC).", "Our DFT code, r²SCAN single point with band energies (16 atoms, 108 k-points, bands at 4 k-points): 11 s on 4 vCPUs (AMD EPYC).", "Our DFT code, r²SCAN DFPT Γ-point phonons, permittivity and Born charges with their ground state (16 atoms, 4×4×4 k-mesh, further k-points of its own for the field's response): 24 s on 16 vCPUs (AMD EPYC).", "pydefect, finite-size charge corrections, 133 runs: 1 to 4 s each on 4 vCPUs, summing to 5.0 min.", "Its runs, timed or not, include those on the perfect crystal, and the semilocal search for the defect's structures."]}}